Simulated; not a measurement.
{"formula": "PbBPO5", "space_group": "P3_121", "property": "band gap under pressure", "method": {"name": "r²SCAN, from cells of slightly less and more volume with the shape and atoms relaxed, at 0 K", "program": "dft", "known_error": "In our tests of r²SCAN on nine mostly stiff crystals without moments, the gap's dE/d ln V was on average 1.0 eV from the measured one and its dE/dP 7 meV per GPa, though a soft crystal's error per GPa can be many times that."}, "notes": ["The slopes leave out spin–orbit coupling, which can change them.", "The remaining notes are on the crystal's structure and ground state.", "The gap in r²SCAN is typically 20 to 30% too narrow, by our tests.", "With spin–orbit coupling a gap in r²SCAN is usually too narrow, so it needn't be nearer the real one than the gap without."], "caution": "Some of these results are doubtful; see the notes after them.", "structure": {"cell": {"a": 6.929, "c": 6.875}, "sites": [["Pb", "3a", 0.3897, 0, "1/3"], ["B", "3a", 0.902, 0, "1/3"], ["P", "3b", 0.4009, 0, "5/6"], ["O", "3b", 0.9564, 0, "5/6"], ["O", "6c", 0.1381, 0.5824, 0.3102], ["O", "6c", 0.1473, 0.3328, 0.0396]], "relaxed_in": "r²SCAN", "starting_structure": "a calculated one from the Materials Project"}, "values": {"gap_slope_with_pressure_meV_per_GPa": 59.5, "gap_slope_with_log_volume_eV": -6.02, "least_direct_gap_slope_with_log_volume_eV": null, "hydrostatic_bulk_modulus_GPa": 101}, "ground_state": {"method": "r²SCAN", "program": "dft", "energy_above_hull_meV_per_atom": 0, "band_gap_eV": 5.02, "band_gap_with_spin_orbit_eV": 4.42, "magnetic_order": "none"}, "notes_on_the_results": {"notes": ["With 2% less and more volume (steps of 0.02 in ln V), and the shape and atoms relaxed, the pressure changes by +2.14 and −1.91 GPa, which is a bulk modulus of 101 GPa. Each 1% of volume changes a by 0.37% and c by 0.26%.", "The r²SCAN gap changes by +122 meV when squeezed and by −119 meV when stretched, so dE/d ln V is −6.02 eV and dE/dP is 59.5 meV per GPa.", "The least direct gap changes by +100 meV when squeezed and by −121 meV when stretched. Those make no single slope. The squeezed side alone gives a dE/d ln V of −5.02 eV and the stretched side −6.03, and neither counts as a result."]}, "run_times": {"this_property": ["r²SCAN relaxation in a fixed cell, 5 runs (24 atoms, 144 k-points): from 14 s (2 steps) to 39 s (7 steps) on 16 vCPUs, summing to 2.0 min.", "r²SCAN single point with band energies, 3 runs (24 atoms, 48 k-points, bands at 52 k-points): 13 to 17 s each on 16 vCPUs (AMD EPYC), summing to 44 s.", "Together these used 44 vCPU-minutes."]}}